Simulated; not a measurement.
{"title": "Diffusion of Be through hexagonal VN, by N vacancies", "series": ["Be in conducting nitrides, on a non-metal's site", "Guests in hexagonal VN, on the N site"], "method": "Plane-wave PAW DFT in our DFT code, in a neutral periodic cell of the ideal crystal, of fixed size, at 0 K, with no zero-point energy or spin–orbit coupling. The learned potential PET-OMat-S 1.0 proposed starting structures, and gives none of the values. r²SCAN relaxed them with quicker settings: a 2×2×2 k-mesh, a smearing of 0.2 eV, coarser grids, larger cores for a host's late metals, and plane waves that fade out around 390 eV. r²SCAN's energies are single points at those structures, on a 6×6×6 mesh (interpolated from a coarser one) with that cutoff at 510 eV and a search for lower electronic and magnetic states, and are extrapolated from a smearing of 0.1 eV to none. PBEsol, RPBE and optB86b-vdW gave single points on the coarse mesh, with spin only where r²SCAN has moments and with those structures stretched to each one's own lattice, and take r²SCAN's correction for the mesh.", "search": "The potential found 19 forms and tried 114 paths between them. r²SCAN then made 18 relaxations, screened the saddles that could matter by single points, and made 19 climbing-image elastic bands, from bent starts. No saddle's vibrations were calculated. The search allows one vacancy, within 4.8 Å of the guest, and at most one host atom on a wrong site, so it leaves out clusters of vacancies. This is diffusion through the perfect lattice, while in a real film grain boundaries are often much faster.", "definitions": "The migration barrier is the highest saddle of the lowest path found on which the guest can travel without end, over the defect's lowest form. The pair has to travel as a whole, so the vacancy must also get round the guest, or leave it and come back. A binding energy is positive where the two attract. The activation energies are the highest saddle over the lone guest on its site, with and without the cost of making the vacancy, and hold at low temperature while few guests are paired. But where a vacancy costs less than the binding energy, most guests on these sites are paired in equilibrium, so the one with equilibrium vacancies counts from the pair, and equals the migration barrier. Clusters aren't allowed for. A guest that prefers another sort of site has to pay that difference too. A removed host atom goes to a reservoir at either of two limits. Each is where the host meets that pure element (body-centred cubic V; N₂ gas) or, if that comes first, where the other element's vacancies cost nothing. Each method has its own limits, which are named as in r²SCAN. These are outer bounds, which ignore antisites, the host's other compounds and any that the guest would form. A relaxation volume is by how much the defect would swell the crystal at a fixed shape (which the bulk modulus also assumes), and directions are on the conventional cell's three axes.", "known_errors": "Against measurements, the main method's activation energies with equilibrium vacancies, taken at a pure element's chemical potential or midway between the two and not at these records' narrower limits, were 51% off on average (2.25 eV, and at worst 101% too high, for Mo in MoSi₂) for 10 cases in TiC, ZrC, NbC, NiAl, MoSi₂, TiSi₂, CoSi₂ and TiN, and 9 were too high. That misses our mark for the values. The other functionals erred alike. The cell's size and the search's limits explain a part. The rest, which wasn't tested, is probably that real samples are off stoichiometry, and diffuse by clusters of defects or along boundaries. So diffusion in a real film may be many decades faster. The barrier wasn't checked apart from the other terms. In tests, a final mesh 1.6 times as dense moved 9 barriers by 0.01 eV on average (0.4% of their size, and 0.03 eV at most), and 21 vacancies' formation energies by 0.03 eV on average (1.4% of their size, and 0.13 eV at most). Cells of twice the size moved 14 barriers by 0.09 eV on average (3.0% of their size, and 0.39 eV at most), and 12 vacancies' formation energies by 0.07 eV on average (2.3% of their size, and 0.29 eV at most). VASP in our DFT code's place moved 7 barriers by 0.01 eV on average (0.3% of their size, and 0.02 eV at most), and 4 vacancies' formation energies by 0.01 eV on average (0.3% of their size, and 0.02 eV at most). The search can miss a lower path or form. Of 53 routes that a test searched again, twice as hard and with other potentials, 4 ended with a saddle or a resting form over 0.1 eV lower, and 2 with one that much higher, by up to 23% of the barrier. Binding energies are less sure in proportion. The denser mesh moved 7 of them by 0.03 eV on average (9% of their size, and 0.06 eV at most), and the larger cells moved 10 by 0.04 eV (10%, and 0.14 eV at most).", "doubts": ["Some of these results are doubtful; see the notes after them."], "host": {"name": "hexagonal VN", "structure": "WC type", "space_group": "P-6m2 (187)", "r²SCAN lattice constants, Å": [2.728, 2.728, 2.633], "r²SCAN bulk modulus, GPa": 359, "supercell": "128 sites, at least 10.53 Å from their images", "formation energy, eV per atom": {"r²SCAN": -1.35, "PBEsol": -1.38, "RPBE": -0.97, "optB86b-vdW": -1.37}, "r²SCAN mean Bader charges, e": {"V": 1.49, "N": -1.49}, "r²SCAN chemical potentials, in eV from the pure elements'": {"V-rich": {"V": 0.0, "N": -2.71}, "N-rich": {"V": -2.71, "N": 0.0}}}, "values": {"migration barrier, eV": {"r²SCAN": 3.32, "PBEsol": 3.08, "RPBE": 2.92, "optB86b-vdW": 3.07}, "vacancy's formation energy, eV": {"against pure N": {"r²SCAN": 3.87, "PBEsol": 3.91, "RPBE": 2.97, "optB86b-vdW": 3.9}, "V-rich": {"r²SCAN": 1.16, "PBEsol": 1.15, "RPBE": 1.02, "optB86b-vdW": 1.16}, "N-rich": {"r²SCAN": 3.87, "PBEsol": 3.91, "RPBE": 2.97, "optB86b-vdW": 3.9}}, "activation energy with equilibrium vacancies, eV": {"V-rich": {"r²SCAN": 3.32, "PBEsol": 3.16, "RPBE": 2.92, "optB86b-vdW": 3.16}, "N-rich": {"r²SCAN": 5.87, "PBEsol": 5.92, "RPBE": 4.8, "optB86b-vdW": 5.89}}, "binding energy of the lowest pair, eV": {"r²SCAN": 1.31, "PBEsol": 1.08, "RPBE": 1.09, "optB86b-vdW": 1.07}, "activation energy at a fixed concentration of vacancies, eV": {"r²SCAN": 2.01, "PBEsol": 2.01, "RPBE": 1.84, "optB86b-vdW": 2.0}, "r²SCAN binding energy of a pair 4.72 Å apart, partly with the quicker settings, eV": 0.14, "the path's highest hop that moves the guest": {"in which": "an atom of N moves 1.57 Å and the guest moves 1.56 Å", "its top over the lowest pair, eV": {"r²SCAN": 2.31, "PBEsol": 2.08, "RPBE": 1.98, "optB86b-vdW": 2.05}}, "directions": "That barrier is for travel within the (0 0 1) plane or any equivalent. A vacancy that goes further than 4.8 Å from the guest wasn't tried, and might open more directions at that barrier.", "migration barrier in all three dimensions (an upper bound), eV": {"r²SCAN": 3.92, "PBEsol": 4.07, "RPBE": 3.58, "optB86b-vdW": 3.93}, "agreement": "r²SCAN, PBEsol, RPBE and optB86b-vdW put the migration barrier from 2.92 to 3.32 eV, a spread of 12% of r²SCAN's value."}, "rates": {"about": "Each is log₁₀ of a rate in s⁻¹, as ν exp(−E/kT) with that functional's energy. ν is 13 THz, the frequency in a sine-shaped well of the limiting hop's r²SCAN height, length and mass. That leaves out the entropy and the number of equivalent hops, which can add two or more decades, and an error of 0.1 eV is 0.75 decades at 400 °C.", "one pair's passages over the highest saddle": {"100 °C": {"r²SCAN": -31.7, "PBEsol": -28.5, "RPBE": -26.3, "optB86b-vdW": -28.3}, "400 °C": {"r²SCAN": -11.7, "PBEsol": -10.0, "RPBE": -8.8, "optB86b-vdW": -9.9}, "800 °C": {"r²SCAN": -2.5, "PBEsol": -1.4, "RPBE": -0.6, "optB86b-vdW": -1.3}}}, "the lowest form, in r²SCAN": {"form": "The guest lies off the sites, 1.54 Å from the nearest. Empty sites: N (1.5 Å from the guest), N (1.5 Å from the guest).", "guest's nearest atoms' distances, Å": {"N": [1.62], "V": [2.11, 2.11]}, "guest's Bader charge, e": 0.22, "guest's Bader volume, Å³": 6.8, "guest's moment, μB": 0.04, "relaxation volume, Å³": 5.6, "atoms around the guest (x y z from it, Å)": "N 0.00 -1.62 0.00; V 0.00 1.60 1.37; V 0.00 1.60 -1.37; V 1.40 -0.90 1.38; V 1.40 -0.90 -1.38; V -1.41 -0.90 1.38; V -1.41 -0.89 -1.38; N 1.37 0.73 2.61; N 1.37 0.73 -2.61; N -1.38 0.73 2.61; N -1.38 0.73 -2.61; N 0.00 3.06 0.00; N 0.00 -1.65 2.65; N 0.00 -1.65 -2.65; N 2.71 -1.63 0.00; N -2.72 -1.63 0.00; V 2.75 1.53 1.34; V 2.75 1.53 -1.34; V -2.76 1.53 -1.34; V -2.76 1.53 1.34; V 0.00 -3.22 1.32; V 0.00 -3.22 -1.32"}, "the highest saddle, in r²SCAN": {"on a hop in which": "an atom of N moves 2.65 Å", "that atom's nearest atoms' distances, Å": {"V": [1.86, 1.86, 2.19, 2.19, 2.26, 2.26], "N": [2.17], "Be": [2.35]}, "guest's nearest atoms' distances, Å": {"N": [1.62]}, "guest's Bader charge, e": 0.36, "guest's Bader volume, Å³": 6.1, "guest's moment, μB": 0.01, "relaxation volume, Å³": 8.7, "atoms around the guest (x y z from it, Å)": "N -1.37 0.87 0.00; V -1.45 -0.69 1.38; V -1.45 -0.69 -1.37; V 1.40 -0.73 -1.48; V 1.40 -0.73 1.48; V -0.02 1.71 -1.37; V -0.02 1.71 1.37; N 1.42 -1.87 0.00; N -0.01 -1.50 2.64; N -0.01 -1.50 -2.64; N -2.73 -1.48 0.00; N 1.37 0.90 -2.64; N 1.37 0.90 2.64; N -1.39 0.88 -2.66; N -1.38 0.88 2.66; N 0.00 3.22 0.00; V 0.04 -3.09 1.31; V 0.04 -3.09 -1.31; V -2.74 1.66 -1.32; V -2.74 1.66 1.32; V 2.75 1.66 -1.35; V 2.76 1.66 1.35"}, "path": {"about": "Energies here are r²SCAN's with the quicker settings, over form A, which is the lowest with the final ones. These hops can be repeated without end, and each round advances the guest by 2.36 Å along [1 2 0] on average.", "forms": {"A": {"energy, eV": 0.0, "form": "The guest lies off the sites, 1.54 Å from the nearest. Empty sites: N (1.5 Å from the guest), N (1.5 Å from the guest)."}, "B": {"energy, eV": 1.53, "form": "The guest is on a site of N, 0.01 Å from its centre. Empty or shared sites: N (2.7 Å from the guest), N (2.7 Å from the guest). An atom of N lies off the sites, 1.57 Å from the guest."}, "C": {"energy, eV": 0.37, "form": "The guest lies off the sites, 1.49 Å from the nearest. Empty sites: N (1.5 Å from the guest), N (3.1 Å from the guest)."}, "D": {"energy, eV": 0.91, "form": "The guest is on a site of N, 0.15 Å from its centre. Empty site: N (2.6 Å from the guest)."}}, "hops": [{"from": "A", "to": "B", "in which": "an atom of N moves 1.57 Å and the guest moves 1.56 Å", "top, eV": 2.29}, {"from": "B", "to": "A", "in which": "an atom of N moves 1.57 Å and the guest moves 1.56 Å", "top, eV": 2.29}, {"from": "A", "to": "C", "in which": "an atom of N moves 2.65 Å", "top, eV": 3.36}, {"from": "C", "to": "D", "in which": "the guest moves 1.54 Å", "top, eV": 1.2}, {"from": "D", "to": "A", "in which": "the guest moves 1.4 Å", "top, eV": 0.94}]}, "notes_on_the_results": {"doubts": ["The final run for another saddle fell 0.18 eV into another electronic or magnetic state, and the atoms weren't relaxed again."]}, "run_times": ["r²SCAN relaxation of the perfect supercell, in our DFT code (128 atoms): 50 s on 16 vCPUs (AMD EPYC).", "r²SCAN single points at the full cutoff, on the fine mesh with a search for lower electronic states, and on the coarse mesh, in our DFT code, 2 runs (127 to 128 atoms): 336 to 379 s each on 32 vCPUs (AMD EPYC).", "single points in PBEsol, RPBE, optB86b-vdW, in our DFT code, 2 runs (127 to 128 atoms): 97 to 106 s each on 8 vCPUs (AMD EPYC).", "relaxations of a reference crystal or molecule in each functional, in our DFT code, 8 runs (1 to 2 atoms): 6 to 26 s each on 8 vCPUs (AMD EPYC).", "a search for forms and paths with the learned potential PET-OMat-S 1.0, which only proposes structures (127 atoms): 1,087 s on 8 vCPUs (AMD EPYC).", "a stretch of the search for the lowest path, which is many r²SCAN relaxations and elastic bands, in our DFT code (127 atoms): 342 s on one H100.", "r²SCAN single points at the full cutoff, on the fine mesh with a search for lower electronic states, and on the coarse mesh, in our DFT code, 8 runs (127 to 128 atoms): 67 to 179 s each on one H100.", "single points in PBEsol, RPBE, optB86b-vdW, in our DFT code, 2 runs (127 to 128 atoms): 30 to 237 s each on one H100.", "a search for single sites' forms with the learned potential PET-OMat-S 1.0, which only proposes structures, 2 runs (127 to 128 atoms): 50 to 530 s each on 4 vCPUs (AMD EPYC, Intel Xeon).", "r²SCAN relaxations of one site, in our DFT code, 2 runs (127 to 128 atoms): 49 to 101 s each on 8 vCPUs (AMD EPYC, AMD EPYC 9755)."]}